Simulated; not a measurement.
{"formula": "Y4Ga2O9", "space_group": "P2_1/c", "property": "point defect", "of": {"defect": "Y on Ga's site", "site": ["Ga", "4e", 0.0851, 0.6729, 0.3914]}, "method": {"name": "DD-RSH-CAM supercell at one k-point, with the atoms held where r²SCAN left them after a search in PBEsol, and corrected for its size", "program": "VASP 6.6.1, with our DFT code for the band gap and the permittivities, and pydefect 0.10.1 for the correction"}, "notes": ["An electron that might trap itself beside it wasn't sought. This Y has its usual valence at a charge of 0, so at −2 the last electrons may be trapped on the host's atoms beside it. Only the nearest neighbours are listed, so longer bonds may be left out.", "The remaining notes are on the crystal's structure and ground state.", "The gap in r²SCAN is typically 20 to 30% too narrow, by our tests."], "caution": "Some of these results are doubtful; see the notes after them.", "values": {"host_band_gap_eV": 6.89, "stable_charges": null, "transition_levels": [{"charges": "+3/0", "above_valence_band_eV": null, "below_conduction_band_eV": null}, {"charges": "0/-2", "above_valence_band_eV": 5.86, "below_conduction_band_eV": 1.03}]}, "structure": {"cell": {"a": 7.359, "b": 10.535, "c": 11.307, "beta": 107.87}, "sites": [["Y", "4e", 0.0841, 0.115, 0.4095], ["Y", "4e", 0.236, 0.6183, 0.7201], ["Y", "4e", 0.2741, 0.1001, 0.7995], ["Y", "4e", 0.4079, 0.6309, 0.058], ["Ga", "4e", 0.0851, 0.6729, 0.3914], ["Ga", "4e", 0.4463, 0.1678, 0.1209], ["O", "4e", 0.0251, 0.5149, 0.3266], ["O", "4e", 0.0351, 0.2345, 0.7478], ["O", "4e", 0.1179, 0.7393, 0.5455], ["O", "4e", 0.1882, 0.0058, 0.6052], ["O", "4e", 0.3136, 0.2356, 0.9719], ["O", "4e", 0.3213, 0.7315, 0.387], ["O", "4e", 0.3342, 0.0009, 0.3915], ["O", "4e", 0.4333, -0.0018, 0.141], ["O", "4e", 0.4783, 0.2467, 0.7688]], "relaxed_in": "r²SCAN", "starting_structure": "a calculated one from the Materials Project"}, "ground_state": {"method": "r²SCAN", "program": "our DFT code", "energy_above_hull_meV_per_atom": 29, "magnetic_order": "none"}, "notes_on_the_results": {"notes": ["Charges from +4 to −2 were calculated, in a supercell of 120 atoms whose images lie 11.4 Å apart. There, at one mean-value k-point, away from Γ, VASP relaxed 25 defect structures with PBEsol, and then, with r²SCAN, the best at each charge that the defect held. A relaxation stops, often at its first step in the second functional, once it is predicted to gain under 4 meV more in the first or 8 meV in the second, and that gain is counted. One that runs out of steps may have up to 50 meV left. The size correction (after Kumagai and Oba) uses a static permittivity of 12.8 to 14.7 by axis. Of two sites it is on the one that is lowest at a charge of 0, by 0.52 eV in PBEsol. Its other charges were started only there, and on another site its levels may differ.", "VASP then ran DD-RSH-CAM on seven of the defect's structures and on the perfect cell, with the atoms held. Those are the states that were stable in r²SCAN or might become so, and the hybrid hasn't tested any other charge. The valence-band top is the perfect cell's highest level, moved by r²SCAN's step from its k-point to the true top, and the gap of 6.9 eV is DD-RSH-CAM's by our DFT code. DD-RSH-CAM's share of exact exchange falls from 100% at short range to 28% at long range, which is the inverse of the crystal's electronic permittivity, and is half way between at 0.3 Å.", "The study in r²SCAN has these doubts. The closed shell at a charge of +2 came out unstable beside a stable open one, from whose structure it wasn't started. So a lower form or spin of it may have been missed, and its energy and levels aren't settled. By this method a hole also traps itself in the perfect crystal, by 0.83 eV, so no more than the rest of its depth binds it to the defect. The hybrid ran only on its structures, so a level beside a charge of +2 isn't settled here either.", "As the Fermi level rises through the gap, the defect's charge seems to go from +3 to 0, then −2. (+3/0) isn't settled, and came out 2.03 eV above the valence-band top and 4.86 eV below the conduction-band bottom. It takes more than one electron at once (negative U), and there the charge +2 lies 0.28 eV higher and +1 lies 0.13 eV higher. (0/−2) lies 5.86 eV above the valence-band top and 1.03 eV below the conduction-band bottom. It takes more than one electron at once (negative U), and there the charge −1 lies 0.47 eV higher.", "Counting from the valence-band top, the study from r²SCAN's energies, in HSE06's gap of 5.3 eV, has (+3/+1) unsettled at 0.71 eV; (+1/0) at 1.21 eV; (0/−2) at 4.44 eV. That puts (+1/0) 4.12 eV and (0/−2) 0.90 eV below HSE06's conduction-band bottom. That study's energy at a charge of +1 isn't plain r²SCAN's, whose self-interaction tends to spread a carrier. The trapped hole's energy is taken from its orbital, as calculated in the same structure without that carrier. Not all of that study's levels are settled.", "At a charge of 0, it has 5 O at 2.12 to 2.38 Å, where Ga had 4 O at 1.82 to 1.86 Å, and lies 0.6 Å off the site, and one O atom has moved 0.8 Å towards the defect's site. At a charge of −2, it has 5 O at 2.15 to 2.32 Å, where Ga had 4 O at 1.82 to 1.86 Å, and lies 0.7 Å off the site, and 2 O atoms have moved 0.7 to 0.9 Å towards the defect's site. At a charge of +3, with one unpaired electron and 91% of the atoms' spin on two O, it has 6 O at 2.14 to 2.59 Å, where Ga had 4 O at 1.82 to 1.86 Å, and lies 1.3 Å off the site, and one O atom has moved 1.0 Å towards the defect's site, and two O have formed a bond of 1.36 Å.", "At a charge of +3, DD-RSH-CAM leaves a force of 2.2 eV/Å, net of any in the perfect cell, on an atom, so that state might gain up to some tenths of an eV by relaxing. With self-interaction taken out, the study in r²SCAN traps a hole 1.21 eV from the valence-band top, at a charge of +1. Methods can differ by half an eV or more on such a carrier, even on one structure.", "In the study in r²SCAN, but for the move of the conduction-band bottom to HSE06's, the last electron at a charge of −2 is bound hardly more deeply, if at all, than one that traps itself in the perfect crystal, which gains 0.65 eV with its self-interaction avoided. So it may belong or pass to the host, and that charge may not be stable. In our tests on nine oxides of Zn, Cd or main-group metals, DD-RSH-CAM's gap was always wider than the measured one, by 0.7 eV on average. So this gap may be too wide, and levels may lie nearer one edge or both than is given."], "on_the_method": {"known_error": "This sort of defect wasn't checked systematically, but donors' levels deeper than 0.1 eV were 0.4 eV from measured ones on average, and anion vacancies' 0.2 eV."}}, "run_times": {"this_property": ["Our DFT code, r²SCAN DFPT permittivity and Born charges with their ground state (60 atoms, 12 k-points, further k-points of its own for the field's response): 83 s on 16 vCPUs (AMD EPYC).", "Our DFT code, RPA@r²SCAN dielectric matrix at one q-point with its ground state (60 atoms, 2 k-points, 3,480 empty bands, 100 eV screening cutoff): 14 min on 16 vCPUs (Intel Xeon).", "Our DFT code, DD-RSH-CAM single point (60 atoms, 6 k-points): 3.6 min on 32 vCPUs (Intel Xeon).", "Our DFT code, DD-RSH-CAM's screened stand-in single point with band energies (60 atoms, 6 k-points, bands at 1 k-point): 3.6 min on 32 vCPUs (Intel Xeon).", "Our DFT code, r²SCAN single point (60 atoms, 12 k-points): 13 s on 16 vCPUs (Intel Xeon).", "Our DFT code, HSE06 single point with band energies (60 atoms, 6 k-points, bands at 1 k-point): 2.7 min on 32 vCPUs (Intel Xeon).", "Our DFT code, r²SCAN single point with band energies (60 atoms, 24 k-points, bands at 4 k-points): 22 s on 16 vCPUs (Intel Xeon).", "Our DFT code, r²SCAN DFPT Γ-point phonons, permittivity and Born charges with their ground state (60 atoms, 12 k-points, further k-points of its own for the field's response): 8.4 min on 16 vCPUs (Intel Xeon).", "pydefect, finite-size charge corrections, 39 runs: 2 to 4 s each on 4 vCPUs, summing to 99 s.", "Its runs, timed or not, include those on the perfect crystal, and the semilocal search for the defect's structures."]}}